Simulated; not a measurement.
{"formula": "Cs3Rb3Zn2O5", "space_group": "Cm", "property": "relaxed structure and formation energy", "method": {"name": "r²SCAN", "program": "dft", "known_error": "On oxides and halides in our tests, it missed measured formation enthalpies by 0.07 eV per atom and volumes by 1% on average. Its competing phases and elements may have used any of our builds. Put on one zero, their energies agreed within 0.13 meV per atom in nine of ten, but about one magnetic run in fifty ended in another state."}, "notes": ["A learned potential took the relaxation's first steps, and DFT finished it. No distortion of lower symmetry was looked for, except any that an order of spins or orbitals brings, so the crystal may be unstable against one.", "The hull is built from a list of measured and predicted phases of these elements, in the same method. Most of those were relaxed by a learned potential and then loosely by DFT, which in a few left the potential's cell as it was.", "A label such as Cs1 counts that element's sites, in the structure's order.", "The formation energy is relative to bcc Cs, bcc Rb, hcp Zn and O₂ molecules.", "Our list of phases has no other structure of this formula, so none was compared.", "The gap of an oxide of Zn, Cd, In or tetravalent Sn in r²SCAN is often half the real one."], "values": {"formation_energy_eV_per_atom": -1.365, "energy_above_hull_meV_per_atom": 14, "cohesive_energy_eV_per_atom": 3.01, "band_gap_eV": 2.15, "gap_is_direct": false, "least_direct_gap_eV": 2.25, "density_g_per_cm3": 4.64, "volume_Å3_per_atom": 23.84, "magnetic_order": "none", "dimensions_of_bonding": 3, "is_polar": true, "nearest_neighbours_Å": {"Zn–O": 1.87, "Cs–O": 2.8, "Rb–O": 2.84}, "neighbours": {"Cs1": "4 O (2 at 2.92 and 2 at 3.56 Å), 1 Zn at 3.20 Å and 1 Rb at 3.53 Å [CsO₄, all to one side, with angles of 55, 67, 81 and 111°; 3 more O at 4.25 to 4.30 Å]", "Cs2": "4 O at 2.80 to 3.14 Å [CsO₄, with angles of 96 to 147°; 1 more O at 3.79 Å]", "Rb1": "5 O (3 at 2.88 and 2 at 3.39 Å) and 1 Zn at 3.26 Å", "Rb2": "5 O at 2.84 to 3.00 Å [distorted RbO₅ square pyramid]", "Zn1 and Zn2": "3 O at 1.87 to 1.92 Å [ZnO₃ trigonal plane]", "O1": "2 Zn at 1.92 Å (142° apart) and 3 Rb (1 at 2.88 and 2 at 2.92 Å)", "O2": "1 Zn at 1.89 Å, 3 Cs (2 at 2.92 and 1 at 3.01 Å) and 3 Rb (1 at 2.94, 1 at 3.00 and 1 at 3.39 Å)", "O3": "1 Zn at 1.87 Å, 3 Cs (1 at 2.80, 1 at 3.14 and 1 at 3.56 Å) and 3 Rb (1 at 2.84, 1 at 2.88 and 1 at 2.97 Å)"}, "shortest_distances_of_other_pairs_Å": {"Cs–Rb": 3.48, "Zn–Zn": 3.63, "Rb–Rb": 3.69, "Cs–Cs": 3.81}, "lowest_mixture_of_other_formulas": [{"formula": "Cs2Rb4Zn2O5", "space_group": "C2/m", "share_of_atoms": 0.75, "formation_energy_eV_per_atom": -1.379, "structure_is_from": "OQMD"}, {"formula": "Cs4ZnO3", "space_group": "P2_1/c", "share_of_atoms": 0.154, "formation_energy_eV_per_atom": -1.343, "structure_is_from": "the Materials Project"}, {"formula": "Cs2ZnO2", "space_group": "P2_1/c", "share_of_atoms": 0.096, "formation_energy_eV_per_atom": -1.434, "structure_is_from": "the Materials Project"}], "energy_above_that_mixture_meV_per_atom": 14}, "structure": {"cell": {"a": 7.328, "b": 12.079, "c": 7.036, "beta": 95.5}, "sites": [["Cs", "2a", 0, 0, 0], ["Cs", "4b", 0.1271, 0.2932, 0.7899], ["Rb", "2a", 0.27, 0, 0.6112], ["Rb", "4b", 0.1372, 0.2673, 0.2987], ["Zn", "2a", 0.4275, 0, 0.144], ["Zn", "2a", 0.8294, 0, 0.4883], ["O", "2a", 0.5769, 0, 0.3835], ["O", "4b", 0.3342, 0.1337, 0.0355], ["O", "4b", 0.4459, 0.3647, 0.5489]], "relaxed_in": "r²SCAN", "before_relaxation": {"source": "a calculated one from the Open Quantum Materials Database", "space_group": "Cm", "cell": {"a": 7.215, "b": 12.092, "c": 6.979, "beta": 93.35}, "sites": [["Cs", "2a", 0, 0, 0], ["Cs", "4b", 0.1381, 0.2933, 0.7886], ["Rb", "2a", 0.2843, 0, 0.6053], ["Rb", "4b", 0.146, 0.2685, 0.2949], ["Zn", "2a", 0.4338, 0, 0.1342], ["Zn", "2a", 0.8432, 0, 0.4865], ["O", "2a", 0.5915, 0, 0.3697], ["O", "4b", 0.337, 0.1353, 0.0317], ["O", "4b", 0.458, 0.3632, 0.5496]]}}, "notes_on_the_results": {"notes": ["Through its 3 O, each Zn shares a corner with 1 Zn (Zn–O–Zn 142°). That count leaves out Cs and Rb.", "No moments survive from a start with parallel spins.", "The band gap is indirect, from the zone-boundary point k = (0, 1, 0.5) to Γ. The least direct gap lies at Γ. Here k is in the reciprocal axes of the conventional cell."]}, "run_times": {"relaxation_and_ground_state": ["The learned potential PET-MAD, first guess at the structure, which DFT may not use (13 atoms): 13 s on 4 vCPUs (AMD EPYC).", "r²SCAN single point, 2 runs (13 atoms): 25 s (36 k-points, spin-polarised) and 39 s (120 k-points) on 4 vCPUs (Intel Xeon).", "r²SCAN relaxation (13 atoms, 36 k-points, 5 steps): 13 s on 16 vCPUs (Intel Xeon).", "r²SCAN single point with band energies (13 atoms, 32 k-points, bands at 77 k-points): 19 s on 16 vCPUs (Intel Xeon).", "r²SCAN single point with band energies (13 atoms, 32 k-points, bands at 37 k-points): 35 s on 4 vCPUs (Intel Xeon).", "Together these used 16 vCPU-minutes."]}}